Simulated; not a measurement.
{"formula": "Cd(SH)2", "space_group": "P-1", "property": "electric field gradients and quadrupole couplings", "method": {"name": "r²SCAN+rVV10", "program": "dft", "known_error": "In our tests on 74 crystals, 83 quadrupole couplings of various elements lay typically 10% from the measured ones, and within 25% four times in five, though small ones can be far off."}, "notes": ["The gradients are for atoms at rest. Vzz is the tensor's principal value of largest size. A coupling is the size of eQVzz/h, for the isotope's tabulated quadrupole moment Q (Stone, IAEA, INDC(NDS)-0833, 2021). A site's number counts its element's sites in the structure's order.", "Our tests had no ²H.", "The remaining notes are on the crystal's structure and ground state.", "The gap in r²SCAN+rVV10 is typically 20 to 30% too narrow, by our tests."], "structure": {"cell": {"a": 4.063, "b": 6.54, "c": 7.158, "alpha": 92.75, "beta": 92.88, "gamma": 104.63}, "sites": [["Cd", "2i", 0.0552, 0.1307, 0.2223], ["H", "2i", 0.1908, 0.703, 0.1426], ["H", "2i", 0.3049, 0.5551, 0.652], ["S", "2i", 0.1214, 0.2642, 0.8874], ["S", "2i", 0.3786, 0.7517, 0.5875]], "relaxed_in": "r²SCAN+rVV10", "starting_structure": "a calculated one from the Alexandria database"}, "values": {"sites": {"Cd": {"Vzz_1e21_V_per_m2": 5.25, "asymmetry": 0.46}, "H1": {"Vzz_1e21_V_per_m2": 2.17, "asymmetry": 0.01, "isotope": "2H", "quadrupole_coupling_size_MHz": 0.15, "highest_NQR_line_MHz": 0.113}, "H2": {"Vzz_1e21_V_per_m2": 2.02, "asymmetry": 0.03, "isotope": "2H", "quadrupole_coupling_size_MHz": 0.14, "highest_NQR_line_MHz": 0.106}, "S1": {"Vzz_1e21_V_per_m2": 13.5, "asymmetry": 0.1, "Vzz_axis": "towards a neighbouring H", "isotope": "33S", "quadrupole_coupling_size_MHz": 22.7, "highest_NQR_line_MHz": 11.4}, "S2": {"Vzz_1e21_V_per_m2": 11.8, "asymmetry": 0.49, "Vzz_axis": "towards a neighbouring H", "isotope": "33S", "quadrupole_coupling_size_MHz": 19.8, "highest_NQR_line_MHz": 10.3}}}, "ground_state": {"method": "r²SCAN+rVV10", "program": "dft", "energy_above_hull_meV_per_atom": 28, "magnetic_order": "none"}, "notes_on_the_results": {"notes": ["By Löwdin's projections, S1's p orbital along the axis of Vzz holds 1.27 electrons, and the two across it 1.79 each on average; S2's p orbital along the axis of Vzz holds 1.29 electrons, and the two across it 1.79 each on average. These counts move charge from anions to cations, so they compare only between sites with like neighbours, and to about 0.03 electron. In our tests such counts followed large changes of a gradient, but not always those of about 10%."]}, "run_times": {"this_property": ["r²SCAN+rVV10 single point with electric field gradients (10 atoms, 216 k-points): 9 s on 16 vCPUs (Intel Xeon).", "r²SCAN+rVV10 single point (10 atoms, 216 k-points): 12 s on 16 vCPUs (Intel Xeon).", "Together these used 5.6 vCPU-minutes."]}}